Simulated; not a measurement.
{"formula": "SrIrPdSn2", "space_group": "P4/nmm", "property": "plasma frequency and Fermi velocity", "method": {"name": "r²SCAN", "program": "The DFT code and BoltzTraP2 26.3.1", "known_error": "In our tests on 28 metals, its plasma frequencies missed the measured ones by 13% in the median and were mostly too high, most of all in the magnets Fe and FeSn, at 1.7 and 2.6 times the measured."}, "notes": ["BoltzTraP2 interpolated the bands from 1470 irreducible k-points. The sums over the Fermi surface are at 300 K, without spin–orbit coupling. The plasma frequency is Drude's, unscreened. All electrons are taken to have one mean free path λ, which isn't calculated. Correlations that make electrons heavier are left out."], "values": {"plasma_frequency_eV": 4.15, "rms_fermi_velocity_1e5_m_per_s": 5.43, "resistivity_times_mean_free_path_1e-16_ohm_m2": 16.7, "lowest_plasma_frequency_eV": 2.78, "highest_plasma_frequency_eV": 4.69, "resistivity_times_mean_free_path_along_best_axis_1e-16_ohm_m2": 13.3, "resistivity_times_mean_free_path_along_worst_axis_1e-16_ohm_m2": 34.7}, "structure": {"origin_choice": 2, "cell": {"a": 4.713, "c": 10.296}, "sites": [["Sr", "2c", 0.25, 0.25, 0.2457], ["Ir", "2c", 0.25, 0.25, 0.6258], ["Pd", "2a", 0.75, 0.25, 0], ["Sn", "2b", 0.75, 0.25, 0.5], ["Sn", "2c", 0.25, 0.25, 0.8774]], "relaxed_in": "r²SCAN", "starting_structure": "a calculated one from the Open Quantum Materials Database"}, "ground_state": {"method": "r²SCAN", "program": "dft", "energy_above_hull_meV_per_atom": 0, "magnetic_order": "none"}, "notes_on_the_results": {"notes": ["The plasma frequency is 4.69 eV in the ab plane and 2.78 along c, with a root mean square of 4.15. On their own k-mesh, these sums have 0.51 states per eV and atom at the Fermi level.", "The resistivity times λ is 13.3 × 10⁻¹⁶ Ω m² in the ab plane and 34.7 along c, with a harmonic mean of 16.7."]}, "run_times": {"this_property": ["r²SCAN single point with band energies (10 atoms, 196 k-points, bands at 40 k-points): 21 s on 4 vCPUs (AMD EPYC).", "r²SCAN single point with band energies, 9 runs (10 atoms, 196 k-points): from 12 s (bands at 105 k-points) to 25 s (bands at 735 k-points) on 16 vCPUs (AMD EPYC), summing to 2.8 min.", "BoltzTraP2, band interpolation and Boltzmann transport, 5 runs (10 atoms, 8 bands): from 4 s (40 irreducible k-points) to 19 s (1,470 irreducible k-points) on 4 vCPUs (Intel Xeon), summing to 42 s.", "Together these used 49 vCPU-minutes."]}}